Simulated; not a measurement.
{"series": "A free film of HfO2, 6 layers of cations thick, with 4 in each, at its crystal's own lattice, doped with 1 × (1 Ce for Hf) in the cell", "what_changes": "the phase and its face", "about": "These values are gathered from the members' own records, and the series may have further members that aren't given here. A pair of members is compared in the methods that have both. The methods disagree on it if two put it in opposite orders, each by more than any stated margin, and it's otherwise too close to tell if one is within that margin. Signs are counted likewise. A percentage is null where the mean size is within the margin. Agreement between methods doesn't show that they're right.", "quantities": [{"quantity": "the segregation energy from the middle to the top layer, in eV for each atom of the first-named dopant", "methods_and_checks": ["Single points, in VASP unless another code is named, on r²SCAN+rVV10 structures that the learned potential PET-MAD searched, at 0 K with static nuclei. One-shot HSE06 is HSE06's energy and levels on r²SCAN+rVV10's orbitals, without self-consistency. Each member is in the lowest form that was found to keep its phase and its dopants' depth, and their sites in those needn't be alike. r²SCAN+rVV10's segregation energies, against 4 estimated from annealed surfaces (Y in ZrO2 and Al2O3, Ca in MgO and Mg in Al2O3): 143% off on average (our mark is 50%), and 3 are too large in size; 4 of 4 have the right sign. This missed our marks. Their trends across dopants, and the solution energies, are unchecked. A search with twice the effort, from another seed, found a lower form, by over 0.05 eV a cell, in 3 of 35 of the dopants' depths that keep their phase. The largest gain was 1.05 eV a cell, or 70% of their mean solution energy."], "members": [{"member": "monoclinic (P2₁/c), (-111)", "r²SCAN+rVV10": -1.211, "r²SCAN": -1.218, "PBEsol": -1.092, "LDA": -1.108, "one-shot HSE06": -1.153}, {"member": "monoclinic (P2₁/c), (001)", "note": "Its record lists doubts.", "r²SCAN+rVV10": -1.396, "r²SCAN": -1.36, "PBEsol": -1.245, "LDA": -1.317, "one-shot HSE06": -1.204}, {"member": "polar orthorhombic (Pca2₁), (001), with 2 × (OH⁻ added on the polarisation's positive face and H⁺ added on its negative one)", "note": "Its record lists doubts. Its top is the polarisation's negative face.", "r²SCAN+rVV10": -1.075, "r²SCAN": -1.009, "PBEsol": -0.92, "LDA": -0.966, "one-shot HSE06": -0.863}, {"member": "polar orthorhombic (Pca2₁), (100)", "note": "Its record lists doubts.", "r²SCAN+rVV10": -1.009, "r²SCAN": -1.005, "PBEsol": -0.998, "LDA": -1.068, "one-shot HSE06": -0.983}, {"member": "tetragonal (P4₂/nmc), (101)", "note": "Its record lists doubts.", "r²SCAN+rVV10": -1.211, "r²SCAN": -1.199, "PBEsol": -1.088, "LDA": -1.139, "one-shot HSE06": -1.078}], "agreement": {"margin": 0.03, "all methods": {"on_each_member's_sign": {"agree": 5, "disagree": 0}, "on_each_pair's_order": {"agree": 8, "disagree": 2}}, "r²SCAN against r²SCAN+rVV10": {"on_each_member's_sign": {"agree": 5, "disagree": 0}, "on_each_pair's_order": {"agree": 8, "disagree": 0, "too_close_to_tell": 2}, "mean_difference": 0.0222, "mean_absolute_difference_as_percent_of_the_mean_size": 2.1, "mean_absolute_difference_in_changes_between_members_as_percent_of_their_mean_size": 19.6}, "PBEsol against r²SCAN+rVV10": {"on_each_member's_sign": {"agree": 5, "disagree": 0}, "on_each_pair's_order": {"agree": 8, "disagree": 1, "too_close_to_tell": 1}, "mean_difference": 0.112, "mean_absolute_difference_as_percent_of_the_mean_size": 9.5, "mean_absolute_difference_in_changes_between_members_as_percent_of_their_mean_size": 35.2}, "LDA against r²SCAN+rVV10": {"on_each_member's_sign": {"agree": 5, "disagree": 0}, "on_each_pair's_order": {"agree": 8, "disagree": 1, "too_close_to_tell": 1}, "mean_difference": 0.0608, "mean_absolute_difference_as_percent_of_the_mean_size": 7.2, "mean_absolute_difference_in_changes_between_members_as_percent_of_their_mean_size": 40.3}, "one-shot HSE06 against r²SCAN+rVV10": {"on_each_member's_sign": {"agree": 5, "disagree": 0}, "on_each_pair's_order": {"agree": 8, "disagree": 1, "too_close_to_tell": 1}, "mean_difference": 0.124, "mean_absolute_difference_as_percent_of_the_mean_size": 10.5, "mean_absolute_difference_in_changes_between_members_as_percent_of_their_mean_size": 55.6}}}, {"quantity": "the segregation energy from the middle to the second layer, in eV for each atom of the first-named dopant", "methods_and_checks": ["Single points, in VASP unless another code is named, on r²SCAN+rVV10 structures that the learned potential PET-MAD searched, at 0 K with static nuclei. One-shot HSE06 is HSE06's energy and levels on r²SCAN+rVV10's orbitals, without self-consistency. Each member is in the lowest form that was found to keep its phase and its dopants' depth, and their sites in those needn't be alike. r²SCAN+rVV10's segregation energies, against 4 estimated from annealed surfaces (Y in ZrO2 and Al2O3, Ca in MgO and Mg in Al2O3): 143% off on average (our mark is 50%), and 3 are too large in size; 4 of 4 have the right sign. This missed our marks. Their trends across dopants, and the solution energies, are unchecked. A search with twice the effort, from another seed, found a lower form, by over 0.05 eV a cell, in 3 of 35 of the dopants' depths that keep their phase. The largest gain was 1.05 eV a cell, or 70% of their mean solution energy."], "members": [{"member": "monoclinic (P2₁/c), (-111)", "r²SCAN+rVV10": -0.029, "r²SCAN": -0.04, "PBEsol": -0.027, "LDA": -0.01, "one-shot HSE06": -0.043}, {"member": "monoclinic (P2₁/c), (001)", "note": "Its record lists doubts.", "r²SCAN+rVV10": -0.536, "r²SCAN": -0.508, "PBEsol": -0.574, "LDA": -0.632, "one-shot HSE06": -0.481}, {"member": "polar orthorhombic (Pca2₁), (100)", "note": "Its record lists doubts.", "r²SCAN+rVV10": -0.115, "r²SCAN": -0.101, "PBEsol": -0.107, "LDA": -0.123, "one-shot HSE06": -0.079}, {"member": "tetragonal (P4₂/nmc), (101)", "note": "Its record lists doubts.", "r²SCAN+rVV10": -0.011, "r²SCAN": -0.029, "PBEsol": -0.027, "LDA": -0.021, "one-shot HSE06": -0.047}], "agreement": {"margin": 0.03, "all methods": {"on_each_member's_sign": {"agree": 2, "disagree": 0, "too_close_to_tell": 2}, "on_each_pair's_order": {"agree": 5, "disagree": 0, "too_close_to_tell": 1}}, "r²SCAN against r²SCAN+rVV10": {"on_each_member's_sign": {"agree": 2, "disagree": 0, "too_close_to_tell": 2}, "on_each_pair's_order": {"agree": 5, "disagree": 0, "too_close_to_tell": 1}, "mean_difference": 0.00325, "mean_absolute_difference_as_percent_of_the_mean_size": 10.3, "mean_absolute_difference_in_changes_between_members_as_percent_of_their_mean_size": 9.8}, "PBEsol against r²SCAN+rVV10": {"on_each_member's_sign": {"agree": 2, "disagree": 0, "too_close_to_tell": 2}, "on_each_pair's_order": {"agree": 5, "disagree": 0, "too_close_to_tell": 1}, "mean_difference": -0.011, "mean_absolute_difference_as_percent_of_the_mean_size": 9.3, "mean_absolute_difference_in_changes_between_members_as_percent_of_their_mean_size": 9.4}, "LDA against r²SCAN+rVV10": {"on_each_member's_sign": {"agree": 2, "disagree": 0, "too_close_to_tell": 2}, "on_each_pair's_order": {"agree": 5, "disagree": 0, "too_close_to_tell": 1}, "mean_difference": -0.0237, "mean_absolute_difference_as_percent_of_the_mean_size": 19.2, "mean_absolute_difference_in_changes_between_members_as_percent_of_their_mean_size": 20.9}, "one-shot HSE06 against r²SCAN+rVV10": {"on_each_member's_sign": {"agree": 2, "disagree": 0, "too_close_to_tell": 2}, "on_each_pair's_order": {"agree": 5, "disagree": 0, "too_close_to_tell": 1}, "mean_difference": 0.0103, "mean_absolute_difference_as_percent_of_the_mean_size": 20.4, "mean_absolute_difference_in_changes_between_members_as_percent_of_their_mean_size": 19.4}}}, {"quantity": "the segregation energy from the second to the top layer, in eV for each atom of the first-named dopant", "methods_and_checks": ["Single points, in VASP unless another code is named, on r²SCAN+rVV10 structures that the learned potential PET-MAD searched, at 0 K with static nuclei. One-shot HSE06 is HSE06's energy and levels on r²SCAN+rVV10's orbitals, without self-consistency. Each member is in the lowest form that was found to keep its phase and its dopants' depth, and their sites in those needn't be alike. r²SCAN+rVV10's segregation energies, against 4 estimated from annealed surfaces (Y in ZrO2 and Al2O3, Ca in MgO and Mg in Al2O3): 143% off on average (our mark is 50%), and 3 are too large in size; 4 of 4 have the right sign. This missed our marks. Their trends across dopants, and the solution energies, are unchecked. A search with twice the effort, from another seed, found a lower form, by over 0.05 eV a cell, in 3 of 35 of the dopants' depths that keep their phase. The largest gain was 1.05 eV a cell, or 70% of their mean solution energy."], "members": [{"member": "monoclinic (P2₁/c), (-111)", "r²SCAN+rVV10": -1.182, "r²SCAN": -1.178, "PBEsol": -1.065, "LDA": -1.098, "one-shot HSE06": -1.11}, {"member": "monoclinic (P2₁/c), (001)", "note": "Its record lists doubts.", "r²SCAN+rVV10": -0.86, "r²SCAN": -0.853, "PBEsol": -0.671, "LDA": -0.685, "one-shot HSE06": -0.723}, {"member": "polar orthorhombic (Pca2₁), (100)", "note": "Its record lists doubts.", "r²SCAN+rVV10": -0.894, "r²SCAN": -0.903, "PBEsol": -0.891, "LDA": -0.945, "one-shot HSE06": -0.904}, {"member": "tetragonal (P4₂/nmc), (101)", "note": "Its record lists doubts.", "r²SCAN+rVV10": -1.2, "r²SCAN": -1.17, "PBEsol": -1.061, "LDA": -1.118, "one-shot HSE06": -1.032}], "agreement": {"margin": 0.03, "all methods": {"on_each_member's_sign": {"agree": 4, "disagree": 0}, "on_each_pair's_order": {"agree": 5, "disagree": 0, "too_close_to_tell": 1}}, "r²SCAN against r²SCAN+rVV10": {"on_each_member's_sign": {"agree": 4, "disagree": 0}, "on_each_pair's_order": {"agree": 5, "disagree": 0, "too_close_to_tell": 1}, "mean_difference": 0.008, "mean_absolute_difference_as_percent_of_the_mean_size": 1.2, "mean_absolute_difference_in_changes_between_members_as_percent_of_their_mean_size": 9.2}, "PBEsol against r²SCAN+rVV10": {"on_each_member's_sign": {"agree": 4, "disagree": 0}, "on_each_pair's_order": {"agree": 5, "disagree": 0, "too_close_to_tell": 1}, "mean_difference": 0.112, "mean_absolute_difference_as_percent_of_the_mean_size": 10.8, "mean_absolute_difference_in_changes_between_members_as_percent_of_their_mean_size": 44.3}, "LDA against r²SCAN+rVV10": {"on_each_member's_sign": {"agree": 4, "disagree": 0}, "on_each_pair's_order": {"agree": 5, "disagree": 0, "too_close_to_tell": 1}, "mean_difference": 0.0725, "mean_absolute_difference_as_percent_of_the_mean_size": 9.5, "mean_absolute_difference_in_changes_between_members_as_percent_of_their_mean_size": 52.0}, "one-shot HSE06 against r²SCAN+rVV10": {"on_each_member's_sign": {"agree": 4, "disagree": 0}, "on_each_pair's_order": {"agree": 5, "disagree": 0, "too_close_to_tell": 1}, "mean_difference": 0.0917, "mean_absolute_difference_as_percent_of_the_mean_size": 9.4, "mean_absolute_difference_in_changes_between_members_as_percent_of_their_mean_size": 45.8}}}, {"quantity": "the solution energy in the middle, against the dopants' and the host's own compounds, in eV for each atom of the first-named dopant", "methods_and_checks": ["Single points, in VASP unless another code is named, on r²SCAN+rVV10 structures that the learned potential PET-MAD searched, at 0 K with static nuclei. One-shot HSE06 is HSE06's energy and levels on r²SCAN+rVV10's orbitals, without self-consistency. Each member is in the lowest form that was found to keep its phase and its dopants' depth, and their sites in those needn't be alike. r²SCAN+rVV10's segregation energies, against 4 estimated from annealed surfaces (Y in ZrO2 and Al2O3, Ca in MgO and Mg in Al2O3): 143% off on average (our mark is 50%), and 3 are too large in size; 4 of 4 have the right sign. This missed our marks. Their trends across dopants, and the solution energies, are unchecked. A search with twice the effort, from another seed, found a lower form, by over 0.05 eV a cell, in 3 of 35 of the dopants' depths that keep their phase. The largest gain was 1.05 eV a cell, or 70% of their mean solution energy."], "members": [{"member": "monoclinic (P2₁/c), (-111)", "r²SCAN+rVV10": 1.009, "r²SCAN": 1.01, "PBEsol": 0.918, "LDA": 0.891, "one-shot HSE06": 0.871}, {"member": "monoclinic (P2₁/c), (001)", "note": "Its record lists doubts.", "r²SCAN+rVV10": 0.886, "r²SCAN": 0.874, "PBEsol": 0.839, "LDA": 0.853, "one-shot HSE06": 0.733}, {"member": "polar orthorhombic (Pca2₁), (001), with 2 × (OH⁻ added on the polarisation's positive face and H⁺ added on its negative one)", "note": "Its record lists doubts. Its top is the polarisation's negative face.", "r²SCAN+rVV10": 0.532, "r²SCAN": 0.498, "PBEsol": 0.457, "LDA": 0.407, "one-shot HSE06": 0.383}, {"member": "polar orthorhombic (Pca2₁), (100)", "note": "Its record lists doubts.", "r²SCAN": 0.681, "PBEsol": 0.626, "LDA": 0.581, "one-shot HSE06": 0.565}, {"member": "tetragonal (P4₂/nmc), (101)", "note": "Its record lists doubts.", "r²SCAN+rVV10": 0.4, "r²SCAN": 0.385, "PBEsol": 0.32, "LDA": 0.319, "one-shot HSE06": 0.31}]}, {"quantity": "the solution energy in the top layer, against the dopants' and the host's own compounds, in eV for each atom of the first-named dopant", "methods_and_checks": ["Single points, in VASP unless another code is named, on r²SCAN+rVV10 structures that the learned potential PET-MAD searched, at 0 K with static nuclei. One-shot HSE06 is HSE06's energy and levels on r²SCAN+rVV10's orbitals, without self-consistency. Each member is in the lowest form that was found to keep its phase and its dopants' depth, and their sites in those needn't be alike. r²SCAN+rVV10's segregation energies, against 4 estimated from annealed surfaces (Y in ZrO2 and Al2O3, Ca in MgO and Mg in Al2O3): 143% off on average (our mark is 50%), and 3 are too large in size; 4 of 4 have the right sign. This missed our marks. Their trends across dopants, and the solution energies, are unchecked. A search with twice the effort, from another seed, found a lower form, by over 0.05 eV a cell, in 3 of 35 of the dopants' depths that keep their phase. The largest gain was 1.05 eV a cell, or 70% of their mean solution energy."], "members": [{"member": "monoclinic (P2₁/c), (-111)", "r²SCAN+rVV10": -0.202, "r²SCAN": -0.207, "PBEsol": -0.174, "LDA": -0.218, "one-shot HSE06": -0.282}, {"member": "monoclinic (P2₁/c), (001)", "note": "Its record lists doubts.", "r²SCAN+rVV10": -0.51, "r²SCAN": -0.486, "PBEsol": -0.406, "LDA": -0.463, "one-shot HSE06": -0.471}, {"member": "polar orthorhombic (Pca2₁), (001), with 2 × (OH⁻ added on the polarisation's positive face and H⁺ added on its negative one)", "note": "Its record lists doubts. Its top is the polarisation's negative face.", "r²SCAN+rVV10": -0.543, "r²SCAN": -0.511, "PBEsol": -0.464, "LDA": -0.559, "one-shot HSE06": -0.48}, {"member": "polar orthorhombic (Pca2₁), (100)", "note": "Its record lists doubts.", "r²SCAN+rVV10": -0.329, "r²SCAN": -0.324, "PBEsol": -0.372, "LDA": -0.487, "one-shot HSE06": -0.418}, {"member": "tetragonal (P4₂/nmc), (101)", "note": "Its record lists doubts.", "r²SCAN+rVV10": -0.811, "r²SCAN": -0.813, "PBEsol": -0.768, "LDA": -0.82, "one-shot HSE06": -0.768}], "agreement": {"margin": 0.03, "all methods": {"on_each_member's_sign": {"agree": 5, "disagree": 0}, "on_each_pair's_order": {"agree": 8, "disagree": 0, "too_close_to_tell": 2}}, "r²SCAN against r²SCAN+rVV10": {"on_each_member's_sign": {"agree": 5, "disagree": 0}, "on_each_pair's_order": {"agree": 9, "disagree": 0, "too_close_to_tell": 1}, "mean_difference": 0.0108, "mean_absolute_difference_as_percent_of_the_mean_size": 2.8, "mean_absolute_difference_in_changes_between_members_as_percent_of_their_mean_size": 7.0}, "PBEsol against r²SCAN+rVV10": {"on_each_member's_sign": {"agree": 5, "disagree": 0}, "on_each_pair's_order": {"agree": 10, "disagree": 0}, "mean_difference": 0.0422, "mean_absolute_difference_as_percent_of_the_mean_size": 12.4, "mean_absolute_difference_in_changes_between_members_as_percent_of_their_mean_size": 24.1}, "LDA against r²SCAN+rVV10": {"on_each_member's_sign": {"agree": 5, "disagree": 0}, "on_each_pair's_order": {"agree": 9, "disagree": 0, "too_close_to_tell": 1}, "mean_difference": -0.0304, "mean_absolute_difference_as_percent_of_the_mean_size": 10.3, "mean_absolute_difference_in_changes_between_members_as_percent_of_their_mean_size": 29.1}, "one-shot HSE06 against r²SCAN+rVV10": {"on_each_member's_sign": {"agree": 5, "disagree": 0}, "on_each_pair's_order": {"agree": 9, "disagree": 0, "too_close_to_tell": 1}, "mean_difference": -0.0048, "mean_absolute_difference_as_percent_of_the_mean_size": 13.1, "mean_absolute_difference_in_changes_between_members_as_percent_of_their_mean_size": 29.8}}}, {"quantity": "the change in the top's vacuum level over the bottom's, with the dopants in the top layer, in eV", "methods_and_checks": [{"for": ["monoclinic (P2₁/c), (-111)", "monoclinic (P2₁/c), (001)", "polar orthorhombic (Pca2₁), (100)", "tetragonal (P4₂/nmc), (101)"], "about": "Single points, in VASP unless another code is named, on r²SCAN+rVV10 structures that the learned potential PET-MAD searched, at 0 K with static nuclei. One-shot HSE06 is HSE06's energy and levels on r²SCAN+rVV10's orbitals, without self-consistency. Each member is in the lowest form that was found to keep its phase and its dopants' depth, and their sites in those needn't be alike. It hasn't been checked against measurements. A search with twice the effort, from another seed, found a lower form, by over 0.05 eV a cell, in 3 of 35 of the dopants' depths that keep their phase. The largest gain was 1.05 eV a cell, or 70% of their mean solution energy. A doped film often has several nearly tied forms, and which is lowest can change the vacuum's step by 1 eV, or as much as its whole size."}, {"for": ["polar orthorhombic (Pca2₁), (001), with 2 × (OH⁻ added on the polarisation's positive face and H⁺ added on its negative one)"], "about": "Single points, in VASP unless another code is named, on r²SCAN+rVV10 structures that the learned potential PET-MAD searched, at 0 K with static nuclei. One-shot HSE06 is HSE06's energy and levels on r²SCAN+rVV10's orbitals, without self-consistency. Each member is in the lowest form that was found to keep its phase and its dopants' depth, and their sites in those needn't be alike. It hasn't been checked against measurements. A search with twice the effort, from another seed, found a lower form, by over 0.05 eV a cell, in 3 of 35 of the dopants' depths that keep their phase. The largest gain was 1.05 eV a cell, or 70% of their mean solution energy. With hydrogen on the faces, the levels depend on which of several nearly tied arrangements is lowest. In 33 of our first 94 watered films with several forms, those within 0.1 eV of each other differed by over 0.5 eV in the vacuum's step, and by up to 1.9 eV, or 30% of an ionisation energy. A doped film often has several nearly tied forms, and which is lowest can change the vacuum's step by 1 eV, or as much as its whole size."}], "members": [{"member": "monoclinic (P2₁/c), (-111)", "r²SCAN+rVV10": -0.5, "r²SCAN": -0.5, "PBEsol": -0.48, "LDA": -0.49}, {"member": "monoclinic (P2₁/c), (001)", "note": "Its record lists doubts. "}, {"member": "polar orthorhombic (Pca2₁), (001), with 2 × (OH⁻ added on the polarisation's positive face and H⁺ added on its negative one)", "note": "Its record lists doubts. Its top is the polarisation's negative face.", "r²SCAN+rVV10": 0.54, "r²SCAN": 0.54, "PBEsol": 0.53, "LDA": 0.53}, {"member": "polar orthorhombic (Pca2₁), (100)", "note": "Its record lists doubts.", "r²SCAN+rVV10": -0.39, "r²SCAN": -0.39, "PBEsol": -0.39, "LDA": -0.4}, {"member": "tetragonal (P4₂/nmc), (101)", "note": "Its record lists doubts.", "r²SCAN+rVV10": -0.43, "r²SCAN": -0.43, "PBEsol": -0.41, "LDA": -0.41}]}]}